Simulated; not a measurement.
{"formula": "RuPt2", "space_group": "Cmcm", "property": "plasma frequency and Fermi velocity", "method": {"name": "r²SCAN", "program": "The DFT code and BoltzTraP2 26.3.1", "known_error": "In our tests on 28 metals, its plasma frequencies missed the measured ones by 13% in the median and were mostly too high, most of all in the magnets Fe and FeSn, at 1.7 and 2.6 times the measured."}, "notes": ["BoltzTraP2 interpolated the bands from 6562 irreducible k-points. The sums over the Fermi surface are at 300 K, without spin–orbit coupling, averaged over magnetic domains. The plasma frequency is Drude's, unscreened. All electrons are taken to have one mean free path λ, which isn't calculated. Correlations that make electrons heavier are left out.", "These are the figures of the magnetic order that is given, and can change much with that order.", "The remaining notes are on the crystal's structure and ground state.", "The magnetic orders were compared without spin–orbit coupling, which is strong on Ru, and can change which is lowest."], "caution": "The crystal's structure or ground state is in some doubt; see the notes after the results.", "values": {"plasma_frequency_eV": 4.67, "rms_fermi_velocity_1e5_m_per_s": 3.26, "resistivity_times_mean_free_path_1e-16_ohm_m2": 8.26, "lowest_plasma_frequency_eV": 4.47, "highest_plasma_frequency_eV": 4.87, "resistivity_times_mean_free_path_along_best_axis_1e-16_ohm_m2": 7.47, "resistivity_times_mean_free_path_along_worst_axis_1e-16_ohm_m2": 9.03}, "structure": {"cell": {"a": 3.885, "b": 11.714, "c": 3.886}, "sites": [["Ru", "4c", 0, 0.078, 0.25], ["Pt", "4c", 0, 0.4197, 0.25], ["Pt", "4c", 0, 0.7484, 0.25]], "relaxed_in": "r²SCAN", "starting_structure": "a calculated one from the Alexandria database"}, "ground_state": {"method": "r²SCAN", "program": "dft", "energy_above_hull_meV_per_atom": 43, "magnetic_order": "antiferromagnetic"}, "notes_on_the_results": {"notes": ["The plasma frequency is 4.87 eV along a, 4.65 along b and 4.47 along c, with a root mean square of 4.67. On their own k-mesh, these sums have 1.15 states per eV and atom at the Fermi level.", "The resistivity times λ is 7.47 × 10⁻¹⁶ Ω m² along a, 8.44 along b and 9.03 along c, with a harmonic mean of 8.26.", "The remaining notes are on the crystal's structure and ground state.", "Another structure of this formula, one from Alexandria in space group I4/mmm, lies 15 meV per atom below the crystal.", "Only some starts reach its moments, and DFT often gives such a metal moments that the real one lacks, so this one's may not be real."]}, "run_times": {"this_property": ["r²SCAN single point with band energies, 29 runs (12 atoms, 640 k-points, spin-polarised): from 28 s (bands at 320 k-points) to 2.5 min (bands at 438 k-points) on 16 vCPUs, summing to 41 min.", "BoltzTraP2, band interpolation and Boltzmann transport, 4 runs (12 atoms): from 5 s (22 bands, 118 irreducible k-points) to 40 s (24 bands, 2,328 irreducible k-points) on 4 vCPUs (AMD EPYC), summing to 61 s.", "BoltzTraP2, band interpolation and Boltzmann transport (12 atoms, 24 bands, 6,562 irreducible k-points): 1.9 min on 32 vCPUs (AMD EPYC).", "Together these used 12 vCPU-hours."]}}